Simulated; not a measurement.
{"material": "amorphous In₈₀Al₁₃Zn₇ oxide", "nominal_atomic_percent": {"Al": 5.27, "In": 32.45, "O": 59.43, "Zn": 2.84}, "how_its_cells_were_made": "The learned potential PET-MAD-S 1.6 cooled 6 melts of about 101 atoms (starting temperature 2900 to 3400 K) at 71 to 190 K/ps, with its pressure corrected to DFT's, to 45% of their starting temperature, and then to 300 K in a few ps. VASP, in r²SCAN+rVV10 without spin, then relaxed each glass's atoms and volume at 0 K. Springs kept the hot anions from pairing. So fast a quench leaves more disorder than a real glass has, and the composition may really crystallise or unmix.", "cell": "Number 5 of 6. One cell's values scatter about the glass's.", "atoms_in_the_cell": {"Al": 6, "In": 32, "O": 59, "Zn": 2}, "structure": {"method": "A learned potential's quench, last relaxed in r²SCAN+rVV10 by our DFT code.", "cubic_cell_side_angstrom": 10.821, "positions_angstrom": {"Al": [[1.28, 9.55, 4.12], [0.19, 3.53, 8.69], [4.49, 8.88, 9.81], [5.12, 1.66, 6.73], [1.22, 7.72, 1.63], [8.14, 9.61, 1.34]], "In": [[4.06, 6.99, 1.15], [8.37, 6.18, 5.73], [5.53, 6.43, 7.72], [8.21, 8.8, 8.94], [10.35, 5.75, 0.3], [9.56, 4.43, 3.15], [8.28, 5.36, 8.45], [1.83, 3.3, 0.62], [0.38, 1.55, 5.94], [10.19, 0.43, 10.0], [5.38, 9.95, 2.58], [6.44, 9.29, 6.02], [2.55, 5.79, 9.16], [7.26, 6.25, 0.38], [5.15, 3.55, 1.69], [5.0, 3.52, 9.21], [3.24, 9.57, 6.71], [10.55, 0.97, 2.6], [6.17, 3.86, 4.92], [2.67, 10.72, 1.08], [1.15, 8.7, 9.1], [8.34, 2.89, 0.1], [3.7, 7.11, 4.61], [7.73, 1.22, 4.09], [6.51, 6.71, 3.34], [2.53, 0.92, 8.89], [0.69, 6.18, 6.28], [2.87, 1.9, 3.73], [8.2, 1.46, 7.38], [2.9, 3.84, 6.38], [9.46, 8.09, 3.49], [6.13, 0.66, 10.11]], "O": [[2.66, 8.87, 4.88], [4.88, 7.98, 3.04], [7.55, 7.92, 1.78], [0.52, 4.45, 1.98], [2.33, 5.61, 5.1], [1.37, 9.3, 2.36], [6.24, 2.75, 0.1], [2.46, 6.7, 2.42], [9.43, 4.0, 9.49], [7.74, 5.08, 3.97], [1.26, 4.46, 7.55], [10.75, 8.78, 4.99], [4.06, 5.01, 7.81], [4.78, 7.95, 6.38], [1.47, 7.36, 10.73], [9.33, 0.65, 5.6], [5.15, 5.64, 4.55], [8.28, 1.21, 9.47], [7.32, 7.44, 7.59], [3.61, 4.24, 10.64], [6.83, 2.02, 5.87], [7.73, 7.87, 4.72], [10.4, 7.19, 1.88], [3.66, 2.33, 7.79], [1.69, 0.22, 7.05], [1.26, 10.41, 10.33], [1.56, 2.99, 4.96], [6.63, 10.31, 4.18], [9.03, 9.58, 10.69], [8.83, 6.82, 9.97], [5.65, 5.67, 1.58], [3.96, 0.96, 10.47], [4.36, 2.68, 5.34], [6.37, 2.69, 3.14], [6.76, 10.7, 1.22], [3.22, 9.52, 8.78], [9.74, 6.22, 7.27], [4.91, 10.76, 6.49], [1.83, 7.28, 7.73], [0.96, 4.74, 10.05], [10.2, 6.02, 4.5], [6.08, 1.91, 8.28], [6.98, 4.89, 6.74], [10.12, 2.49, 7.47], [9.2, 10.09, 2.69], [10.24, 9.53, 8.31], [6.44, 5.23, 9.48], [3.25, 3.62, 2.51], [1.6, 1.59, 1.79], [3.8, 0.35, 2.8], [7.89, 10.1, 7.25], [9.4, 2.42, 3.61], [4.08, 9.09, 0.71], [4.32, 7.09, 9.77], [0.98, 2.19, 9.62], [1.09, 0.46, 4.19], [9.75, 1.64, 0.84], [8.59, 4.76, 1.19], [6.11, 9.43, 9.49]], "Zn": [[9.77, 9.74, 6.41], [1.91, 4.92, 3.29]]}}, "density": {"method": "The volume that VASP's r²SCAN+rVV10 gave after the learned potential's quench.", "known_error": "It was 4% from the measured density (root mean square) in 45 oxide glasses and dense films.", "g_per_cm3": 6.43}, "thermal_conductivity": {"method": "Calculated by the harmonic theory of Allen and Feldman, in r²SCAN+rVV10 without spin, by our plane-wave PAW DFT code. That relaxed the cell's atoms again at its volume, to 0.003 eV/Å, and found its force constants by perturbation theory, at 500 eV and Γ. They were interpolated to 4×4×4 wavevectors, with the long-ranged forces of the Born charges. A mode's diffusivity sums its couplings to the others by the heat flux, and we gave that sum's delta function a Gaussian's standard deviation of 1.1 meV, which is four spacings of the lower half of the modes. The modes have Bose–Einstein statistics, and the structure is frozen at every temperature. Anharmonicity, the long free paths of sound waves, any electrons' heat and a film's interfaces are left out.", "known_error": "It usually reads low, and it failed its check on films. For about 55 bulk oxide glasses at room temperature, it gave a median 0.8 of the measured value, and 0.65 to 1.1 for eight in ten. About a quarter of those were measured as diffusivities, which we multiplied by our own heat capacities. For 19 oxide and nitride films the median was 0.8 too, but that range was 0.5 to 1.6, and it predicted the changes between one laboratory's films no better than assuming none. In–Zn and In–Ga–Zn oxides read 0.45 to 0.75, and no oxide of Hf or Zr could be checked. Other temperatures are nearly unchecked, and the cold values can be much lower still, as Si₃N₄'s was at 100 K.", "at_300_k_w_per_m_k": 0.794, "along_x_y_and_z_at_300_k_w_per_m_k": [0.834, 0.706, 0.84], "by_temperature_w_per_m_k": {"100 K": 0.451, "150 K": 0.589, "200 K": 0.684, "250 K": 0.749, "300 K": 0.794, "400 K": 0.847, "500 K": 0.876, "600 K": 0.893}}, "dielectric_response": {"method": "Perturbation theory in r²SCAN+rVV10 by our DFT code, on a shifted 2×2×2 mesh, with the ions' part from the harmonic modes at Γ. One soft mode can dominate that part in a cell.", "known_error": "These weren't themselves checked against measurements. In 356 oxide cells both constants were a median 2% above those of a method in VASP, whose static constant erred by about 25% against measured oxides. That one was 1.6 to 1.8 times too high for five of nine films with much La or Zr, and only 0.4 to 0.6 of the four highest measured constants, those of Nb₂O₅, SrTa₂O₆, LaLuO₃ and a bismuth borate.", "electronic_dielectric_constant": 4.24, "static_dielectric_constant": 17.9, "mean_born_charges_e": {"Al": 2.75, "In": 3.25, "O": -2.12, "Zn": 2.19}}, "notes_on_the_results": {"remarks": ["1 of the 6 melts showed Bragg peaks at first, and ended amorphous only when cooled again, faster."]}, "run_times": ["r²SCAN+rVV10 relaxation, perturbation theory with a field and Allen–Feldman sums in our DFT code (99 atoms): 625 s on 16 vCPUs (AMD EPYC)."]}